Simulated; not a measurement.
{"formula": "PrB6", "space_group": "Pm-3m", "property": "relaxed structure and ground state", "method": {"name": "PBE+D3", "program": "our DFT code", "in_general": "The crystal is relaxed with density functional theory in our DFT code, a plane-wave PAW code, using PBE+D3, with spin. That is PBE, a GGA functional, with the D3(BJ) correction for dispersion forces. DFT starts from a learned potential's guess (PET-MAD or PET-OMat) where that lies near the starting structure, and from the starting structure too where the guess goes far. A few collinear magnetic orders are tried wherever a moment survives, and the relaxation keeps the starting symmetry unless such an order lowers it. All this is at 0 K, for perfectly ordered crystals, without zero-point energy, spin–orbit coupling or a Hubbard U.", "caveats": ["Holding 4f in the core can leave false steps in formation energy against La and Lu, which keep it in the valence. We haven't measured them in PBE+D3. A frozen 4f shell overstates the lanthanides' contraction. In our r²SCAN tests against measured cells, insulators' volumes were typically 2% too large with Pr or Nd and 1 to 2% too small with Dy to Tm, against 0.5% too large with Y, La or Lu.", "Our PAW files hold the 4f electrons of Pr in the core, as those of a trivalent ion, so its 4f moments and levels are left out unless a method treats that shell by name."]}, "notes": ["Pr is calculated as trivalent, with its 4f electrons held in the core, so their moment and levels are left out. Its PAW file is pslibrary's, regenerated by Quantum ESPRESSO 7.5's atomic code with an added f projector that was set by agreement with VASP.", "Holding 4f in the core can leave false steps in formation energy against La and Lu, which keep it in the valence. We haven't measured them in PBE+D3. A frozen 4f shell overstates the lanthanides' contraction. In our r²SCAN tests against measured cells, insulators' volumes were typically 2% too large with Pr or Nd and 1 to 2% too small with Dy to Tm, against 0.5% too large with Y, La or Lu."], "values": {"volume_Å3_per_atom": 9.96, "density_g_per_cm3": 4.9, "formation_energy_eV_per_atom": -0.496, "band_gap_eV": 0.0, "magnetic_order_without_4f_moments": "none"}, "structure": {"cell": {"a": 4.116}, "sites": [["Pr", "1a", 0, 0, 0], ["B", "6f", 0.1996, 0.5, 0.5]], "relaxed_in": "PBE+D3", "starting_structure": "a measured one from the Crystallography Open Database", "before_relaxation": {"space_group": "Pm-3m", "cell": {"a": 4.121}, "sites": [["Pr", "1a", 0, 0, 0], ["B", "6f", 0.207, 0.5, 0.5]]}}, "measured": ["Measured at an unlisted temperature: a = 4.121 Å (Wyckoff, The Structure of Crystals, supplement to the second edition, 1935; COD 5910067). Cells that old were often given in kX units, and so may be 0.2% too short. The relaxed volume is 0.4% smaller. In the measured cell, the relaxed fractional coordinates put every atom within 0.03 Å of its measured place."], "notes_on_the_results": {"notes": ["Relaxed PrB₆: space group Pm-3m, 7 atoms in the primitive cell, 9.96 Å³ per atom, 4.90 g/cm³", "Neighbours: Pr has 24 B at 3.02 Å. B has 5 B (1 at 1.64 and 4 at 1.75 Å) and 4 Pr at 3.02 Å.", "Formation energy: −0.496 eV per atom, from double hcp Pr (space group P6_3/mmc) and α-rhombohedral B (space group R-3m).", "Magnetism: no moments survive from a start with parallel spins. Pr's 4f moment is left out, since its 4f electrons are held in the core.", "Band gap (PBE+D3): none, so it is a metal. The density of states at the Fermi level, averaged over about 0.1 eV, is 0.10 per eV per atom."]}, "run_times": {"this_calculation": ["Our DFT code, PBE+D3 single point, 4 runs (7 atoms): from 1 s (500 k-points, light settings) to 2 s (500 k-points, spin-polarised, light settings) on 4 vCPUs (AMD EPYC), summing to 7 s.", "Our DFT code, PBE+D3 relaxation (7 atoms, 9×9×9 k-mesh, 4 steps): 5 s on 4 vCPUs (AMD EPYC).", "Our DFT code, PBE+D3 single point with band energies (7 atoms, 686 k-points, bands at 118 k-points): 3 s on 4 vCPUs (AMD EPYC).", "s-dftd3, D3 dispersion energies at several volumes (7 atoms): 1 s on 4 vCPUs (AMD EPYC).", "Together these used 64 vCPU-seconds."]}}